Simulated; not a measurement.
{"formula": "TlAlF4", "space_group": "I4/mcm", "property": "electric field gradients and quadrupole couplings", "method": {"name": "r²SCAN", "program": "dft", "known_error": "In our tests on 74 crystals, 83 quadrupole couplings of various elements lay typically 10% from the measured ones, and within 25% four times in five, though small ones can be far off."}, "notes": ["The gradients are for atoms at rest. Vzz is the tensor's principal value of largest size. A coupling is the size of eQVzz/h, for the isotope's tabulated quadrupole moment Q (Stone, IAEA, INDC(NDS)-0833, 2021). A site's number counts its element's sites in the structure's order.", "Spin–orbit coupling is left out, which can move the gradients at and beside Tl. In our tests it moved some heavy elements' by next to nothing, and Bi's in Bi₂Se₃ by over half.", "We haven't compared a gradient at Tl with measurement, so the known error doesn't cover it.", "The remaining notes are on the crystal's structure and ground state.", "Without spin–orbit coupling, the gap in r²SCAN of a halide of Tl or Pb is typically about 10% too narrow.", "With spin–orbit coupling a gap in r²SCAN is usually too narrow, so it needn't be nearer the real one than the gap without."], "values": {"sites": {"Tl": {"Vzz_1e21_V_per_m2": 3.28, "asymmetry": 0.0}, "Al": {"Vzz_1e21_V_per_m2": -2.25, "asymmetry": 0.0, "Vzz_axis": "along c (towards a neighbouring F)", "isotope": "27Al", "quadrupole_coupling_size_MHz": 7.99, "highest_NQR_line_MHz": 2.4}, "F1": {"Vzz_1e21_V_per_m2": 5.56, "asymmetry": 0.0}, "F2": {"Vzz_1e21_V_per_m2": 11.4, "asymmetry": 0.08}}}, "structure": {"cell": {"a": 5.094, "c": 12.707}, "sites": [["Tl", "4b", 0, 0.5, 0.25], ["Al", "4c", 0, 0, 0], ["F", "8f", 0, 0, 0.1394], ["F", "8h", 0.2052, 0.7052, 0]], "relaxed_in": "r²SCAN", "starting_structure": "a calculated one from the Materials Project"}, "ground_state": {"method": "r²SCAN", "program": "dft", "energy_above_hull_meV_per_atom": 0, "magnetic_order": "none"}, "notes_on_the_results": {"notes": ["By Löwdin's projections, Al's p orbital along the axis of Vzz holds 0.38 electrons, and the two across it 0.36 each on average. These counts move charge from anions to cations, so they compare only between sites with like neighbours, and to about 0.03 electron. In our tests an imbalance of under 0.2 electron followed the gradient poorly."]}, "run_times": {"this_property": ["r²SCAN single point with electric field gradients (12 atoms, 243 k-points): 7 s on 4 vCPUs (AMD EPYC).", "r²SCAN single point (12 atoms, 243 k-points): 8 s on 4 vCPUs (AMD EPYC).", "Together these used 60 vCPU-seconds."]}}